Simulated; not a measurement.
{"formula": "MnPdAu2", "space_group": "P4/mmm", "property": "electric field gradients and quadrupole couplings", "method": {"name": "r²SCAN", "program": "our DFT code", "known_error": "These runs use our DFT code's usual PAW data, as the ground state did."}, "notes": ["The gradients are for atoms at rest. Vzz is the tensor's principal value of largest size. A coupling is the size of eQVzz/h, for the isotope's tabulated quadrupole moment Q (Stone, IAEA, INDC(NDS)-0833, 2021).", "Spin–orbit coupling is left out, which can move the gradients at and beside Au. In our tests it moved some heavy elements' by next to nothing, and Bi's in Bi₂Se₃ by over half.", "The gradients are those of the magnetic state, whose order, uneven filling of the orbitals or slight distortion can give a site a gradient or an asymmetry that the structure's symmetry forbids. Where it makes a site's atoms differ, the largest is given. An NQR line leaves out the hyperfine field of that order, which would split it.", "The remaining notes are on the crystal's structure and ground state.", "r²SCAN can give a metal moments that are too large, or that the real one lacks, and can choose the wrong order."], "caution": "Some of these results are doubtful; see the notes after them.", "values": {"sites": {"Mn": {"Vzz_1e21_V_per_m2": 0.06, "asymmetry": 0.0, "isotope": "55Mn", "quadrupole_coupling_size_MHz": 0.448, "highest_NQR_line_MHz": 0.134}, "Pd": {"Vzz_1e21_V_per_m2": 6.26, "asymmetry": 0.0, "isotope": "105Pd", "quadrupole_coupling_size_MHz": 99.8, "highest_NQR_line_MHz": 30.0}, "Au": {"Vzz_1e21_V_per_m2": -11.4, "asymmetry": 0.0, "Vzz_axis": "along c (towards a neighbouring Au)", "isotope": "197Au", "quadrupole_coupling_size_MHz": 151, "highest_NQR_line_MHz": 75.6}}}, "structure": {"cell": {"a": 3.409, "c": 5.63}, "sites": [["Mn", "1a", 0, 0, 0], ["Pd", "1b", 0, 0, 0.5], ["Au", "2h", 0.5, 0.5, 0.2463]], "relaxed_in": "r²SCAN", "starting_structure": "a calculated one from the Alexandria database"}, "ground_state": {"method": "r²SCAN", "program": "our DFT code", "energy_above_hull_meV_per_atom": 51, "magnetic_order": "ferromagnetic"}, "notes_on_the_results": {"notes": ["By Löwdin's projections in our DFT code, Au's d orbitals hold 9.72 electrons, and dxy + dx²−y² − (dxz + dyz)/2 − dz² is +0.03, with z along the axis of Vzz. These counts move charge from anions to cations, so they compare only between sites with like neighbours, and to about 0.03 electron. A positive imbalance makes Vzz more positive, but uneven p orbitals, which aren't counted, often outweigh it.", "The gradient at Pd is what is left of large parts that cancel. In our repeats of gradients over 0.3 × 10²¹ V/m² that passed our other checks, our DFT code's and VASP's sizes differed by over a quarter at 3 of 36 sites of Pd.", "The gradient at Au is less sure than the known error says. Those of linear gold(I) were 11 to 38% too small, and those of square-planar gold(III) up to 1.9 mm/s off, most of all where the measured one is near zero.", "At Mn and Pd, a coarser mesh of k-points may change the gradient by up to a quarter, or by 0.04 × 10²¹ V/m² where it is small.", "The remaining notes are on the crystal's structure and ground state.", "The crystal lies 51 meV per atom above another structure of this formula, one from OQMD in space group I-4m2."]}, "run_times": {"this_property": ["Our DFT code, r²SCAN single point with electric field gradients (4 atoms, 14,812 k-points, spin-polarised): 59 s on 16 vCPUs (Intel Xeon).", "Our DFT code, r²SCAN single point with electric field gradients on a coarser k-mesh as a check (4 atoms, 5,780 k-points, spin-polarised): 54 s on 4 vCPUs (Intel Xeon).", "Our DFT code, r²SCAN single point (4 atoms, 3,136 k-points, spin-polarised): 3.0 min on 4 vCPUs (Intel Xeon).", "Together these used 31 vCPU-minutes."]}}